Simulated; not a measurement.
{"formula": "K7BaY2B15O30", "space_group": "R32", "property": "point defect", "of": {"defect": "Be on B's site", "site": ["B", "9d", 0.7484, 0, 0]}, "method": {"name": "r²SCAN supercell at one k-point, searched from several starting structures in PBEsol, corrected for its size, and set against HSE06's band edges", "program": "VASP 6.6.1, with our DFT code for the band edges and the permittivity, and pydefect 0.10.1 for the correction", "known_error": "Twenty-four acceptors' levels were 0.26 eV from measured ones on average, and mostly too deep, and localised holes were up to 0.8 eV too deep; formation energies were 0.5 eV off for Schottky and Frenkel pairs, nearly all in halides, and a like calculation of neutral oxygen vacancies was 0.8 eV off."}, "notes": ["The remaining notes are on the crystal's structure and ground state.", "The gap in r²SCAN is typically 20 to 30% too narrow, by our tests."], "caution": "Some of these results are doubtful; see the notes after them.", "values": {"host_band_gap_eV": 6.18, "stable_charges": [0, -1], "further_charges_may_be_stable": true, "transition_levels": [{"charges": "0/-1", "above_valence_band_eV": 2.42, "below_conduction_band_eV": 3.75, "kind": "hole localised at the defect"}], "formation_energy_with_fermi_level_at_valence_band_top_eV": {"0": 1.26, "-1": 3.69}, "formation_energy_with_fermi_level_in_mid_gap_eV": 0.6, "growth_for_these_energies": {"favours_the_defect": "most", "chemical_potentials_from_elements_at_0_K_eV": {"Be": -4.9, "B": -5.18}, "in_equilibrium_with": ["O₂ gas at 1000 K and 1 bar", "solid K₂B₄O₇ from the Materials Project", "solid YBO₃ from the Materials Project", "solid KBaY(BO₃)₂ from the Materials Project", "solid KBO₂ from the Materials Project", "solid BaBe₂(BO₃)₂ from the Materials Project"]}, "unpaired_electrons": {"0": 1, "-1": 0}, "capture_of_a_carrier": {"charge_before": 0, "captures": "electron", "zero_phonon_line_eV": 3.75, "relaxation_energy_eV": 1.94, "mean_phonon_energy_meV": 89, "huang_rhys_factor": 21.9, "classical_barrier_to_nonradiative_capture_eV": 0.43, "emission_peak_if_radiative_eV": 1.82, "emission_width_at_300_K_eV": 1.01}}, "structure": {"cell": {"a": 13.005, "c": 15.849}, "sites": [["K", "3a", 0, 0, 0], ["K", "9d", 0.4888, 0, 0], ["K", "9e", 0.4656, 0, 0.5], ["Ba", "3b", 0, 0, 0.5], ["Y", "6c", 0, 0, 0.2685], ["B", "9d", 0.7484, 0, 0], ["B", "18f", 0.0795, 0.544, 0.2874], ["B", "18f", 0.1006, 0.8711, 0.1297], ["O", "18f", 0.005, 0.8167, 0.0756], ["O", "18f", 0.0082, 0.4746, 0.2203], ["O", "18f", 0.0364, 0.5974, 0.3406], ["O", "18f", 0.0367, 0.1455, 0.6314], ["O", "18f", 0.0639, 0.1671, 0.1955]], "relaxed_in": "r²SCAN", "starting_structure": "a measured one from the Crystallography Open Database"}, "ground_state": {"method": "r²SCAN", "program": "our DFT code", "energy_above_hull_meV_per_atom": 4, "magnetic_order": "none"}, "notes_on_the_results": {"notes": ["Charges from +1 to −1 were calculated, in a supercell of 110 atoms whose images lie 13.0 Å apart. There, at one mean-value k-point, away from Γ, VASP relaxed ten defect structures with PBEsol, and then, with r²SCAN, the best at each charge that the defect held. A relaxation stops, often at its first step in the second functional, once it is predicted to gain under 4 meV more in the first or 8 meV in the second, and that gain is counted. One that runs out of steps may have up to 50 meV left. The size correction (after Kumagai and Oba) uses a static permittivity of 6.3 to 7.7 by axis. Of three sites it is on the one that is lowest at a charge of −1, by 0.52 and 0.52 eV in PBEsol. Its other charges were started only there, and on another site its levels may differ.", "Aligned by the mean electrostatic potential, HSE06's valence-band top lies 0.85 eV below r²SCAN's, and its conduction-band bottom 0.33 eV above r²SCAN's, whose gap is 5.00 eV with the supercell's settings. Unless it is said below, a deep level stays put while those edges move, so its depth changes by that edge's shift.", "At the level (0/−1) the hole is localised on a pair of O that were 2.63 Å apart. Its energy is taken from the orbital that it empties, in the distorted cell with that orbital filled, since r²SCAN would spread it out, and moves with the valence-band top from r²SCAN to HSE06. It isn't known whether the defect can turn positive, since no starting structure put a second hole into the first one's distortion.", "At a charge of −1, it has 4 O at 1.62 Å, where B had 4 O at 1.47 Å. At a charge of 0 the defect has the localised hole. It is shared by two O, which close from 2.63 to 2.20 Å and hold 44% and 42% of its orbital.", "These energies put the crystal 4 meV per atom above its competing phases of other formulas, which is within the functional's error, so it is taken as level with them, which narrows the chemical potentials' range or fixes them.", "At a charge of 0 the defect can capture an electron from the conduction-band bottom, which frees 3.75 eV. The atoms then move, by 3.6 amu^½ Å in mass-weighted distance, and give 1.94 eV to phonons, so the emission peaks at 1.82 eV. Of that relaxation, 0.47 eV is the correction for the cell's size, mostly for the ions' polarisation beyond it. The motion and its forces are only those within the cell. By the forces that set off that motion, the phonons' mean energy is 89 meV, and so the Huang–Rhys factor is 22. That makes the band 0.98 eV wide at half its height in the cold, and 1.01 eV at 300 K. The two states' parabolas cross 0.43 eV up, which is the classical barrier to capture without light. Any error in HSE06's gap passes into these energies. Stiff modes rule the phonons' mean energy, so the Huang–Rhys factor is a lower bound. The electron is taken from its band's edge, though by this method it first traps itself in this crystal, by perhaps 0.29 eV, which would lower the zero-phonon line by as much. In our tests in GaN, this method's emission peaks were 0.15 to 0.9 eV too low.", "These further numbers aren't settled. A state at a charge of +1 isn't counted, since this method can't put a further, loosely held hole on the same footing as the trapped first one. If it is counted, then by r²SCAN's own states, at +1, 0 and −1, without the trapped one, (+1/0) lies 0.55 eV above the valence-band top.", "By this method a hole also traps itself in the perfect crystal, by 1.22 eV, so no more than the rest of its depth binds it to the defect.", "O₂ is taken as no richer than at 1000 K and 1 bar, and all else is at 0 K. With the Fermi level less than 2.49 eV below the conduction-band bottom its energy is below zero, so it would form until it had pushed the Fermi level back.", "Only the nearest neighbours are listed, so longer bonds may be left out. HSE06 often makes so wide a gap too narrow, by a few tenths of an eV or, in the widest, by over 2 eV, so levels may lie further from one edge or both than is given, and one just inside the true gap may be missed. The edges' error also passes into the formation energies of charged states, and of those with a shallow or localised carrier."]}, "run_times": {"this_property": ["Our DFT code, r²SCAN single point (55 atoms, 3×3×3 k-mesh): 13 s on 16 vCPUs (Intel Xeon).", "Our DFT code, HSE06 single point (55 atoms, 2×2×2 k-mesh): 1.7 min on 16 vCPUs (AMD EPYC).", "Our DFT code, r²SCAN single point with band energies (55 atoms, 32 k-points, bands at 4 k-points): 26 s on 16 vCPUs (Intel Xeon).", "Our DFT code, r²SCAN DFPT Γ-point phonons, permittivity and Born charges with their ground state (55 atoms, 3×3×3 k-mesh, further k-points of its own for the field's response): 8.7 min on 16 vCPUs (Intel Xeon).", "pydefect, finite-size charge corrections, 16 runs: 1 to 3 s each on 4 vCPUs, summing to 33 s.", "Its runs, timed or not, include those on the perfect crystal, and any on an element, but not those behind its hull of competing phases."]}}